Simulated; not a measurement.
{"formula": "Tl3AsS4", "space_group": "Pnma", "property": "relaxed structure and ground state", "method": {"name": "vdW-DF-cx", "program": "VASP 6.6.1", "in_general": "The crystal is relaxed with density functional theory in VASP, a plane-wave PAW code, using vdW-DF-cx, a nonlocal van der Waals functional, with spin. DFT starts from a learned potential's guess (PET-MAD or PET-OMat) where that lies near the starting structure, and from the starting structure too where the guess goes far. A few collinear magnetic orders are tried wherever a moment survives, and the relaxation keeps the starting symmetry unless such an order lowers it. All this is at 0 K, for perfectly ordered crystals, without zero-point energy, spin–orbit coupling or a Hubbard U. VASP gives the energies, forces and stresses, and our own optimiser moves the atoms and the cell, with the stress corrected for the finite cutoff.", "caveats": ["Spin–orbit coupling, which is left out, may narrow this gap. In our tests on 202 insulators with thallium, pooled over methods from PBE and r²SCAN to hybrids and G₀W₀, it took 0.15 eV off the gap in the median, and up to 1.0."]}, "structure": {"cell": {"a": 8.826, "b": 10.704, "c": 9.052}, "sites": [["Tl", "4c", 0.1144, 0.25, 0.1095], ["Tl", "8d", 0.0627, 0.5486, 0.306], ["As", "4c", 0.2194, 0.25, 0.5269], ["S", "4c", 0.1918, 0.25, 0.7696], ["S", "4c", 0.4915, 0.25, 0.0698], ["S", "8d", 0.1539, 0.5827, 0.9652]], "relaxed_in": "vdW-DF-cx", "starting_structure": "a measured one from the Crystallography Open Database", "before_relaxation": {"space_group": "Pnma", "cell": {"a": 8.894, "b": 10.855, "c": 9.079}, "sites": [["Tl", "4c", 0.1163, 0.25, 0.1094], ["Tl", "8d", 0.0612, 0.5494, 0.3042], ["As", "4c", 0.2193, 0.25, 0.5256], ["S", "4c", 0.194, 0.25, 0.7662], ["S", "4c", 0.496, 0.25, 0.068], ["S", "8d", 0.1557, 0.5869, 0.9646]]}}, "values": {"volume_Å3_per_atom": 26.72, "density_g_per_cm3": 6.34, "formation_energy_eV_per_atom": -0.299, "band_gap_eV": 1.25, "least_direct_gap_eV": 1.3, "magnetic_order": "none"}, "measured": ["Measured at an unlisted temperature: a = 8.894 Å, b = 10.855 Å and c = 9.079 Å (Wilson et al., American Mineralogist 78, 1096, 1993; COD 9001566). The relaxed volume is 2.4% smaller. In the measured cell, the relaxed fractional coordinates put every atom within 0.05 Å of its measured place."], "notes_on_the_results": {"notes": ["Relaxed Tl₃AsS₄: space group Pnma, 32 atoms in the primitive cell, 26.72 Å³ per atom, 6.34 g/cm³", "Neighbours: Tl1 has 5 S at 3.04 to 3.35 Å and 2 Tl at 3.69 Å [2 more S at 3.81 Å]. Tl2 has 7 S at 3.07 to 3.45 Å and 1 Tl at 3.69 Å. As has 4 S (2 at 2.18, 1 at 2.19 and 1 at 2.21 Å) [AsS₄ tetrahedron]. S1 has 1 As at 2.21 Å and 5 Tl (2 at 3.07, 1 at 3.15 and 2 at 3.19 Å). S2 has 1 As at 2.19 Å and 6 Tl at 3.10 to 3.45 Å. S3 has 1 As at 2.18 Å and 4 Tl (1 at 3.04, 2 at 3.21 and 1 at 3.41 Å). The shortest Tl–As distance is 3.62 Å.", "Formation energy: −0.299 eV per atom, from hcp Tl (space group P6_3/mmc), grey As (space group R-3m) and orthorhombic S₈ (space group Fddd).", "Magnetism: no moments survive from a start with parallel spins.", "Band gap (vdW-DF-cx): 1.25 eV, indirect, from the zone-boundary point k = (0, 0, 0.5) to a point near k = (0, 0, 0.18). At their nearest, the two edges' k-points lie 0.22 Å⁻¹ apart. The least direct gap is 1.30 eV, at a point near k = (0, 0, 0.22). Spin–orbit coupling, which is left out, may narrow this gap. In our tests on 202 insulators with thallium, pooled over methods from PBE and r²SCAN to hybrids and G₀W₀, it took 0.15 eV off the gap in the median, and up to 1.0. Here k is in the reciprocal axes of the conventional cell."]}, "run_times": {"this_calculation": ["The learned potential PET-MAD, first guess at the structure, which DFT may not use (32 atoms): 12 s on 4 vCPUs (Intel Xeon).", "VASP, vdW-DF-cx single point (32 atoms, 8 k-points, spin-polarised, light settings): 3.8 min on 32 vCPUs (Intel Xeon).", "The learned potential PET-OMat, finite-difference Hessian to precondition DFT's relaxation, 2 runs (32 atoms): 12 to 22 s each on 4 vCPUs.", "VASP, vdW-DF-cx relaxation, 2 runs (32 atoms): 12 min (8 k-points, 5 steps) and 26 min (36 k-points, 3 steps) on 32 vCPUs (Intel Xeon).", "VASP, vdW-DF-cx single point with band energies (32 atoms, 3×3×3 k-mesh, bands at 102 k-points): 24 min on 32 vCPUs (AMD EPYC).", "Together these used 35 vCPU-hours."]}}